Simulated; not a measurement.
{"formula": "KUCl5", "space_group": "C2/c", "property": "effective masses", "method": {"name": "r²SCAN+U without spin–orbit coupling or phonons, as the bare bands' conductivity masses, averaged over each edge's carriers at 300 K", "program": "The DFT code and BoltzTraP2 26.3.1"}, "notes": ["A carrier's mass is the harmonic mean over directions.", "The distance to the next band is the least at one k-point, among the states within 0.1 eV of the edge.", "The moments are held in their order, which a real crystal may have lost at 300 K. Another order, even of nearly the same energy, can halve or double a heavy mass.", "Values are capped at 50 mₑ. A heavier mass is only rough, and the interpolation's noise can make it far too light.", "These masses can depend strongly on the U, and with the same U two codes differed by a quarter in one of our tests. Real carriers in such a crystal may hop as small polarons, which are left out.", "In reality an actinide's 5f bands are much changed by spin–orbit coupling and by correlation, which are left out, so the figures for any edge that is made of them are only a rough guide.", "Coordinates of k are in the reciprocal axes of the conventional cell.", "The remaining notes are on the crystal's structure and ground state.", "The ground state's moments on uranium are the spins alone, without the orbital moments that spin–orbit coupling brings. The real moments on uranium, and their order, may be quite different, or they may vanish.", "In our tests on UO₂, CeO₂ and CeF₃, the gap in r²SCAN+U was about 1 to 3 eV too narrow (against the measured gaps in Chen and Kaltsoyannis, J. Phys. Chem. C 126, 11426, 2022; Lukens et al., Chemical Science, 2023; and Itoh et al., Journal of Luminescence, 2009).", "With spin–orbit coupling a gap in r²SCAN+U is usually too narrow, so it needn't be nearer the real one than the gap without.", "r²SCAN+U can choose the wrong magnetic order, or give one to a crystal that really has none."], "caution": "Some of these results are doubtful; see the notes after them.", "structure": {"cell": {"a": 11.988, "b": 8.353, "c": 10.701, "beta": 113.47}, "sites": [["K", "4e", 0, 0.4679, 0.25], ["U", "4a", 0, 0, 0], ["Cl", "4e", 0, 0.0781, 0.25], ["Cl", "8f", 0.0763, 0.2919, 0.9994], ["Cl", "8f", 0.2192, 0.1026, 0.6213]], "relaxed_in": "r²SCAN+U (U = 1 eV on uranium)", "starting_structure": "a calculated one from the Alexandria database"}, "values": {"electron_mass_mₑ": "over 50", "electron_masses_by_direction_mₑ": {"along a": "over 50", "along b": "over 50", "normal to the ab plane": "over 50"}, "electron_density_of_states_mass_mₑ": 23, "effective_density_of_conduction_states_at_300_K_per_cm3": 2.7e+21, "conduction_bottom_at": "zone-boundary point k = (0.5, 0.5, 0)", "distance_to_the_next_conduction_band_of_its_spin_eV": 0.3, "hole_mass_mₑ": "over 50", "hole_masses_by_direction_mₑ": {"along b": "over 50", "at 16° from a": "over 50", "at 16° from the normal to the ab plane": "over 50"}, "hole_density_of_states_mass_mₑ": 26, "effective_density_of_valence_states_at_300_K_per_cm3": 3.4e+21, "valence_top_at": "zone-boundary point k = (1, 0, 0)", "distance_to_the_next_valence_band_of_its_spin_eV": 0.0}, "ground_state": {"method": "r²SCAN+U", "program": "dft", "energy_above_hull_meV_per_atom": 28, "magnetic_order": "antiferromagnetic"}, "notes_on_the_results": {"notes": ["The conduction band comes within 0.02 eV of its bottom at the zone-boundary point k = (1, 0, 0) too.", "Electrons, whose edge lies at the zone-boundary point k = (0.5, 0.5, 0): 110 mₑ along a, 200 along b and over 100000 normal to the ab plane, with a harmonic mean of 210. Their band comes within 0.02 eV of that edge at the zone-boundary point k = (1, 0, 0), where the gap counts as direct. Their density-of-states mass, with all bands and valleys, is 22.9 mₑ. At the edge's own wavevector, the next band of its spin lies 0.34 eV higher. Among the states within 0.1 eV of the edge, that vertical distance falls to about 0.30 eV.", "Holes, whose edge lies at the zone-boundary point k = (1, 0, 0): 96 mₑ along b, 110 at 16° from a and 280 at 16° from the normal to the ab plane, with a harmonic mean of 130. Their density-of-states mass, with all bands and valleys, is 26.3 mₑ. At the edge's own wavevector, the next band of its spin lies 0.05 eV lower. Among the states within 0.1 eV of the edge, that vertical distance falls to zero.", "The gap of these bands, 1.98 eV, is well under HSE06's, 3.37, so their edges may be other states than the real ones, or have other shapes."], "on_the_method": {"known_error": "We have no test on magnets or on bands as narrow as its electrons' and holes', whose masses depend strongly on the functional and the U, and whose real carriers often hop as small polarons."}}, "run_times": {"this_property": ["r²SCAN+U single point with band energies, 5 runs (14 atoms, 75 k-points, spin-polarised): from 2.0 min (bands at 36 k-points) to 7.0 min (bands at 320 k-points) on 16 vCPUs (Intel Xeon), summing to 18 min.", "BoltzTraP2, band interpolation and Boltzmann transport (14 atoms, 10 bands, 68 irreducible k-points): 5 s on 4 vCPUs (Intel Xeon).", "Together these used 4.9 vCPU-hours."]}}